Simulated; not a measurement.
{"formula": "Sn2S3", "space_group": "Pnma", "property": "band gap", "method": {"name": "HSE06, without phonons or spin–orbit coupling, but for the values that name the coupling", "program": "dft", "known_error": "In our tests on 150 semiconductors to which it gave 1 to 4 eV, HSE06 missed the measured gap by 0.3 eV on average, and was up to about 1 eV too narrow in ionic ones."}, "notes": ["HSE06's band edges were sought on its k-mesh, at points where the ground state's bands lie at or near their edges, and where its own levels pointed to a narrower gap. So a place that symmetry doesn't fix is usually taken from those bands, and is only rough.", "The change that spin–orbit coupling makes to the gap is from HSE06 made self-consistent with it.", "Coordinates of k are in the reciprocal axes of the conventional cell."], "structure": {"cell": {"a": 8.974, "b": 3.758, "c": 14.083}, "sites": [["Sn", "4c", 0.0213, 0.25, 0.1683], ["Sn", "4c", 0.163, 0.25, 0.5517], ["S", "4c", 0.0199, 0.25, 0.3935], ["S", "4c", 0.1633, 0.25, 0.996], ["S", "4c", 0.2844, 0.25, 0.7122]], "relaxed_in": "r²SCAN+rVV10", "starting_structure": "a measured one from the Crystallography Open Database"}, "values": {"band_gap_eV": 1.24, "gap_type": "indirect", "valence_top_at": "near k = (0.12, 0, 0.12)", "conduction_bottom_at": "zone-boundary point k = (0, 0.5, 0.5)", "least_direct_gap_eV": 1.31, "least_direct_gap_at": "near k = (0.04, 0, 0.42)", "band_gap_with_spin_orbit_eV": 1.24, "least_direct_gap_with_spin_orbit_eV": 1.31}, "measured": ["The measured band gap is 1.1 ± 0.15 eV, at an unstated temperature, by photoemission and inverse photoemission, on a single crystal, taken here to be of the form with space group Pnma (Whittles et al., Chemistry of Materials, 2016).", "A measured gap includes the effects of vibrations and of spin–orbit coupling, which usually narrow it, and an optical one is lower again by the exciton's binding. Where the gap is indirect, a value that isn't said to be direct or indirect may be the lowest direct gap.", "Measured: band gap 1.1 eV.", "Measured: band gap 1.15 eV (powder, optical measurement)."], "ground_state": {"method": "r²SCAN+rVV10", "program": "dft", "energy_above_hull_meV_per_atom": 0, "band_gap_eV": 0.82, "band_gap_with_spin_orbit_eV": 0.82, "magnetic_order": "none"}, "run_times": {"this_property": ["HSE06 single point with band energies (20 atoms, 32 k-points, bands at 4 k-points): 2.8 min on 32 vCPUs (AMD EPYC).", "HSE06 single point with band energies (20 atoms, 10 k-points, bands at 3 k-points): 51 s on 16 vCPUs (AMD EPYC).", "HSE06+SOC single point with band energies (20 atoms, 10 k-points, bands at 3 k-points): 9.2 min on 32 vCPUs (AMD EPYC).", "Together these used 6.6 vCPU-hours."]}}